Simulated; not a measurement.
{"formula": "ThCo2As2", "space_group": "P4/nmm", "property": "plasma frequency and Fermi velocity", "method": {"name": "r²SCAN", "program": "The DFT code and BoltzTraP2 26.3.1", "known_error": "In our tests on 28 metals, its plasma frequencies missed the measured ones by 13% in the median and were mostly too high, most of all in the magnets Fe and FeSn, at 1.7 and 2.6 times the measured."}, "notes": ["BoltzTraP2 interpolated the bands from 180 irreducible k-points. The sums over the Fermi surface are at 300 K, without spin–orbit coupling. The plasma frequency is Drude's, unscreened. All electrons are taken to have one mean free path λ, which isn't calculated. Correlations that make electrons heavier are left out.", "These are the figures of the magnetic order that is given, and can change much with that order.", "The remaining notes are on the crystal's structure and ground state.", "r²SCAN puts the magnetic metals Cr, Fe and Co too low in energy beside many of their compounds, so one that has been made can seem unstable, most of all where that element is among its competing phases.", "r²SCAN can give a metal moments that are too large, or that the real one lacks, and can choose the wrong order."], "caution": "The crystal's structure or ground state is in some doubt; see the notes after the results.", "structure": {"origin_choice": 2, "cell": {"a": 4.19, "c": 9.242}, "sites": [["Th", "2c", 0.25, 0.25, 0.2444], ["Co", "2a", 0.75, 0.25, 0], ["Co", "2c", 0.25, 0.25, 0.6113], ["As", "2b", 0.75, 0.25, 0.5], ["As", "2c", 0.25, 0.25, 0.8683]], "relaxed_in": "r²SCAN", "starting_structure": "a calculated one from the Materials Project"}, "values": {"plasma_frequency_eV": 3.23, "rms_fermi_velocity_1e5_m_per_s": 4.55, "resistivity_times_mean_free_path_1e-16_ohm_m2": 22.2, "lowest_plasma_frequency_eV": 1.28, "highest_plasma_frequency_eV": 3.85, "resistivity_times_mean_free_path_along_best_axis_1e-16_ohm_m2": 15.6, "resistivity_times_mean_free_path_along_worst_axis_1e-16_ohm_m2": 140}, "ground_state": {"method": "r²SCAN", "program": "dft", "energy_above_hull_meV_per_atom": 9, "magnetic_order": "antiferromagnetic", "kind_of_order_is_decided_in_this_method": false}, "notes_on_the_results": {"notes": ["The plasma frequency is 3.85 eV in the ab plane and 1.28 along c, with a root mean square of 3.23. On their own k-mesh, these sums have 0.31 states per eV and atom at the Fermi level.", "The resistivity times λ is 15.6 × 10⁻¹⁶ Ω m² in the ab plane and 140 along c, with a harmonic mean of 22.2.", "The remaining notes are on the crystal's structure and ground state.", "Learned potentials relaxed some other structures of this formula and put them higher, and DFT didn't calculate them, so one may still be lower.", "The magnetic order is undecided, since the lowest states are too close to rank with confidence."]}, "run_times": {"this_property": ["r²SCAN single point with band energies, 5 runs (20 atoms, 288 k-points, spin-polarised): from 32 s (bands at 40 k-points) to 2.1 min (bands at 320 k-points) on 16 vCPUs (AMD EPYC), summing to 6.3 min.", "BoltzTraP2, band interpolation and Boltzmann transport, 3 runs (20 atoms): from 5 s (18 bands, 40 irreducible k-points) to 5 s (18 bands, 180 irreducible k-points) on 4 vCPUs (Intel Xeon), summing to 15 s.", "Together these used 1.7 vCPU-hours."]}}